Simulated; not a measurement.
{"formula": "K2Sn3Cl8", "space_group": "C2/m", "property": "relaxed structure and formation energy", "method": {"name": "r²SCAN+rVV10", "program": "dft"}, "notes": ["A learned potential took the relaxation's first steps, and DFT finished it. No distortion of lower symmetry was looked for, except any that an order of spins or orbitals brings, so the crystal may be unstable against one.", "The values with spin–orbit coupling rest on a further run, with no atom moved. All the others leave it out.", "The hull is built from a list of measured and predicted phases of these elements, in the same method. Most of those were relaxed by a learned potential and then loosely by DFT, which in a few left the potential's cell as it was.", "A label such as Sn1 counts that element's sites, in the structure's order.", "The formation energy is relative to bcc K, grey Sn and Cl₂ molecules.", "Our list of phases has no other structure of this formula, so none was compared.", "The gap of a halide in r²SCAN+rVV10 is typically 25 to 35% too narrow, by our tests."], "caution": "Some of these results are doubtful; see the notes after them.", "values": {"formation_energy_eV_per_atom": -1.5, "energy_above_hull_meV_per_atom": 74, "cohesive_energy_eV_per_atom": 3.25, "band_gap_eV": 3.17, "gap_is_direct": false, "least_direct_gap_eV": 3.26, "density_g_per_cm3": 2.92, "volume_Å3_per_atom": 31.36, "magnetic_order": "none", "formation_energy_with_spin_orbit_eV_per_atom": -1.493, "band_gap_with_spin_orbit_eV": 3.13, "least_direct_gap_with_spin_orbit_eV": 3.21, "dimensions_of_bonding": 3, "is_polar": false, "nearest_neighbours_Å": {"Sn–Cl": 2.66, "K–Cl": 3.1}, "neighbours": {"K": "6 Cl at 3.10 to 3.21 Å [KCl₆ trigonal prism]", "Sn1": "6 Cl at 2.85 Å [SnCl₆ octahedron, angles 83 to 97°]", "Sn2": "6 Cl (2 at 2.66, 2 at 2.80 and 2 at 3.12 Å)", "Cl1": "3 Sn (1 at 2.85 and 2 at 3.12 Å) and 1 K at 3.21 Å", "Cl2": "2 Sn at 2.66 Å (98° apart) and 1 K at 3.12 Å", "Cl3": "2 Sn at 2.80 and 2.85 Å and 2 K at 3.10 and 3.18 Å"}, "shortest_distances_of_other_pairs_Å": {"Sn–Sn": 3.67}, "lowest_mixture_of_other_formulas": [{"formula": "KSn2Cl5", "space_group": "I4/mcm", "share_of_atoms": 0.821, "formation_energy_eV_per_atom": -1.514, "structure_is_from": "the Materials Project"}, {"formula": "K2SnCl4", "space_group": "Cc", "share_of_atoms": 0.179, "formation_energy_eV_per_atom": -1.847, "structure_is_by_analogy": true}], "energy_above_that_mixture_meV_per_atom": 74}, "structure": {"cell": {"a": 15.206, "b": 7.679, "c": 7.366, "beta": 108.58}, "sites": [["K", "4i", 0.2653, 0, 0.8119], ["Sn", "2a", 0, 0, 0], ["Sn", "4h", 0, 0.2388, 0.5], ["Cl", "4i", 0.1354, 0, 0.3718], ["Cl", "4i", 0.3991, 0, 0.5668], ["Cl", "8j", 0.112, 0.2465, 0.8836]], "relaxed_in": "r²SCAN+rVV10", "before_relaxation": {"source": "a calculated one from the Alexandria database", "space_group": "C2/m", "cell": {"a": 15.432, "b": 8.566, "c": 7.309, "beta": 109.4}, "sites": [["K", "4i", 0.2703, 0, 0.8403], ["Sn", "2a", 0, 0, 0], ["Sn", "4h", 0, 0.259, 0.5], ["Cl", "4i", 0.111, 0, 0.4084], ["Cl", "4i", 0.3916, 0, 0.5594], ["Cl", "8j", 0.1129, 0.2284, 0.8972]]}}, "notes_on_the_results": {"notes": ["The crystal's relaxation moved far from the starting structure.", "Through its 6 Cl, each Sn shares edges with 4 Sn. That count leaves out K.", "No moments survive from a start with parallel spins.", "The band gap is indirect, from the zone-boundary point k = (0.5, 0.5, −0.5) to the zone-boundary point k = (1, 0, 0). The least direct gap lies at the zone-boundary point k = (0.5, 0.5, −0.5). Here k is in the reciprocal axes of the conventional cell."], "on_the_method": {"known_error": "On compounds with a large volume per atom in our tests, it missed measured formation enthalpies by 0.06 eV per atom and volumes by 1.7% on average. Its competing phases and elements may have used any of our builds. Put on one zero, their energies agreed within 0.13 meV per atom in nine of ten, but about one magnetic run in fifty ended in another state."}}, "run_times": {"relaxation_and_ground_state": ["The learned potential PET-MAD, first guess at the structure, which DFT may not use (13 atoms): 11 s on 4 vCPUs (Intel Xeon).", "r²SCAN+rVV10 single point, 2 runs (13 atoms, 24 k-points): 7 s and 33 s (spin-polarised) on 4 vCPUs (Intel Xeon).", "r²SCAN+rVV10 single point (13 atoms, 100 k-points): 6 s on 16 vCPUs (Intel Xeon).", "r²SCAN+rVV10 relaxation, 2 runs (13 atoms, 24 k-points): 8 s (2 steps) and 17 s (11 steps) on 16 vCPUs (Intel Xeon).", "r²SCAN+rVV10 single point with band energies, 2 runs (13 atoms, 24 k-points): 6 s (bands at 78 k-points) and 6 s (bands at 58 k-points) on 16 vCPUs (AMD EPYC).", "r²SCAN+rVV10 single point with band energies (13 atoms, 24 k-points, bands at 17 k-points): 18 s on 4 vCPUs (Intel Xeon).", "r²SCAN+rVV10+SOC single point with band energies (13 atoms, 24 k-points, bands at 12 k-points): 6 s on 16 vCPUs (AMD EPYC).", "Together these used 18 vCPU-minutes."]}}